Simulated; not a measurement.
{"formula": "NaPuO(AsO4)", "space_group": "C2/c", "property": "band gap", "method": {"name": "HSE06, without phonons or spin–orbit coupling", "program": "dft", "known_error": "We have no test on such magnets, and in our tests on four magnetic dioxides of actinides HSE06 missed the measured gap by 0.3 eV on average."}, "notes": ["The least direct gap is taken within one spin.", "HSE06's band edges were sought on its k-mesh, at points where the ground state's bands lie at or near their edges, and where its own levels pointed to a narrower gap. So a place that symmetry doesn't fix is usually taken from those bands, and is only rough.", "Spin–orbit coupling, which is left out, splits a partly filled f shell, and may change this gap markedly.", "Coordinates of k are in the reciprocal axes of the conventional cell.", "The remaining notes are on the crystal's structure and ground state.", "A partly filled 5f shell has several states in r²SCAN, and a calculation can end in one that is up to 0.1 eV per atom above the lowest, with another gap and another ranking of the magnetic orders.", "r²SCAN puts the filled 5f levels of plutonium too high and the empty ones too low, so the real gap may be much wider than r²SCAN's, as it was by 1.5 to 2 eV in our tests of three dioxides.", "r²SCAN can choose the wrong magnetic order, or give one to a crystal that really has none."], "caution": "The crystal's structure or ground state is in some doubt; see the notes after the results.", "structure": {"cell": {"a": 7.352, "b": 9.343, "c": 7.797, "beta": 114.34}, "sites": [["Na", "4e", 0, 0.3308, 0.25], ["Pu", "4a", 0, 0, 0], ["As", "4e", 0, 0.6716, 0.25], ["O", "4e", 0, 0.0825, 0.25], ["O", "8f", 0.0982, 0.2238, 0.6321], ["O", "8f", 0.1716, 0.4391, 0.9037]], "relaxed_in": "r²SCAN", "starting_structure": "a calculated one from the Alexandria database"}, "values": {"band_gap_eV": 2.84, "gap_type": "indirect, but nearly direct", "valence_top_at": "Γ", "conduction_bottom_at": "near k = (0.43, 0.07, −0.02)", "least_direct_gap_eV": 2.87, "least_direct_gap_at": "Γ", "band_gap_with_spin_orbit_eV": null}, "ground_state": {"method": "r²SCAN", "program": "dft", "energy_above_hull_meV_per_atom": 42, "band_gap_eV": 0.91, "band_gap_with_spin_orbit_eV": 0.82, "magnetic_order": "ferromagnetic", "kind_of_order_is_decided_in_this_method": false}, "notes_on_the_results": {"notes": ["Both edges belong to the majority spin.", "HSE06 with spin–orbit coupling isn't set up here for magnets. The change that the coupling makes in r²SCAN would leave a gap of 2.75 eV, but what it does to this partly filled shell there needn't hold in HSE06.", "The remaining notes are on the crystal's structure and ground state.", "The ground state's moments on plutonium are the spins alone, without the orbital moments that spin–orbit coupling brings. The real moments on plutonium, and their order, may be quite different, or they may vanish.", "The magnetic order is undecided, since the lowest states are too close to rank with confidence."]}, "run_times": {"this_property": ["HSE06 single point with band energies, 2 runs (16 atoms, 30 k-points, bands at 6 k-points, spin-polarised): 8.5 to 9.4 min each on 16 vCPUs (Intel Xeon).", "PBEsol+U single point, 2 runs (16 atoms, 12 k-points, spin-polarised): 20 to 26 s each on 4 vCPUs (Intel Xeon).", "PBEsol+U search for the lowest filling of the orbitals (16 atoms, 12 k-points, spin-polarised, light settings): 39 s on 4 vCPUs (Intel Xeon).", "Together these used 4.8 vCPU-hours."]}}